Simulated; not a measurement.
{"formula": "BaY2F8", "space_group": "C2/m", "property": "spin–orbit splittings at the band edges", "method": {"name": "r²SCAN with spin–orbit coupling", "program": "dft", "known_error": "In our tests on 11 semiconductors with no atom heavier than tellurium, r²SCAN's split-off energies were typically 5% under the measured ones (in Carrier and Wei, arXiv:cond-mat/0403409), while its gaps are usually too narrow, and its spin splittings have had only one test against measurement (Sakano et al., arXiv:1205.3005)."}, "notes": ["The bands, and so the gap, were made self-consistent with spin–orbit coupling, with no atom moved.", "The crystal has an inversion, which with time reversal keeps every level twofold, so no band's spins are split.", "Coordinates of k are in the reciprocal axes of the conventional cell.", "The remaining notes are on the crystal's structure and ground state.", "The gap of a halide in r²SCAN is typically 25 to 35% too narrow, by our tests."], "structure": {"cell": {"a": 6.979, "b": 10.497, "c": 4.267, "beta": 99.88}, "sites": [["Ba", "2a", 0, 0, 0], ["Y", "4h", 0, 0.3239, 0.5], ["F", "4g", 0, 0.2587, 0], ["F", "4i", 0.3913, 0, 0.2216], ["F", "8j", 0.1873, 0.1398, 0.5629]], "relaxed_in": "r²SCAN", "starting_structure": "a calculated one from the Materials Project"}, "values": {"r²SCAN_gap_without_the_coupling_eV": 7.98, "r²SCAN_gap_with_the_coupling_eV": 7.98, "valence_top_at": "near k = (0.03, 1, −0.5)", "conduction_bottom_at": "Γ", "valence_spin_splitting_meV": 0, "valence_spin_splitting_coefficient_α_eV_Å": 0, "conduction_spin_splitting_meV": 0, "conduction_spin_splitting_coefficient_α_eV_Å": 0}, "ground_state": {"method": "r²SCAN", "program": "dft", "energy_above_hull_meV_per_atom": 0, "magnetic_order": "none"}, "notes_on_the_results": {"notes": ["Without the coupling, neither edge is a threefold level that lies clear of the other bands, so no split-off energy is given."]}, "run_times": {"this_property": ["r²SCAN+SOC single point with band energies (11 atoms, 72 k-points, with a search for the band edges over many further k-points): 11 s on 16 vCPUs (AMD EPYC)."]}}